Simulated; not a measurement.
{"formula": "BaAg2SiTe2Se2", "space_group": "C2", "property": "electric field gradients and quadrupole couplings", "method": {"name": "r²SCAN+rVV10", "program": "dft", "known_error": "In our tests on 74 crystals, 83 quadrupole couplings of various elements lay typically 10% from the measured ones, and within 25% four times in five, though small ones can be far off."}, "notes": ["The gradients are for atoms at rest. Vzz is the tensor's principal value of largest size. A coupling is the size of eQVzz/h, for the isotope's tabulated quadrupole moment Q (Stone, IAEA, INDC(NDS)-0833, 2021). A site's number counts its element's sites in the structure's order.", "Spin–orbit coupling is left out, which can move the gradients at and beside Te. In our tests it moved some heavy elements' by next to nothing, and Bi's in Bi₂Se₃ by over half.", "The remaining notes are on the crystal's structure and ground state.", "r²SCAN+rVV10 puts Cu's and Ag's filled d levels too high, so such a compound's gap is typically 0.6 to 1.1 eV too narrow, and can close."], "structure": {"cell": {"a": 10.027, "b": 8.425, "c": 7.299, "beta": 132.49}, "sites": [["Ag", "2a", 0, 0, 0], ["Ag", "2a", 0, 0.3561, 0], ["Ba", "2b", 0, 0.6536, 0.5], ["Si", "2b", 0, 0.1374, 0.5], ["Te", "4c", 0.2028, 0.3061, 0.8869], ["Se", "4c", 0.1829, -0.0114, 0.4885]], "relaxed_in": "r²SCAN+rVV10", "starting_structure": "a calculated one from the Open Quantum Materials Database"}, "values": {"sites": {"Ag1": {"Vzz_1e21_V_per_m2": -9.26, "asymmetry": 0.3}, "Ag2": {"Vzz_1e21_V_per_m2": -13.0, "asymmetry": 0.48}, "Ba": {"Vzz_1e21_V_per_m2": -2.51, "asymmetry": 0.15, "Vzz_axis": "along b", "isotope": "137Ba", "quadrupole_coupling_size_MHz": 14.3, "highest_NQR_line_MHz": 7.2}, "Si": {"Vzz_1e21_V_per_m2": -1.03, "asymmetry": 0.25}, "Te": {"Vzz_1e21_V_per_m2": 37.9, "asymmetry": 0.78}, "Se": {"Vzz_1e21_V_per_m2": 23.9, "asymmetry": 0.68}}}, "ground_state": {"method": "r²SCAN+rVV10", "program": "dft", "energy_above_hull_meV_per_atom": 39, "magnetic_order": "none"}, "run_times": {"this_property": ["r²SCAN+rVV10 single point with electric field gradients (8 atoms, 180 k-points): 49 s on 4 vCPUs (AMD EPYC)."]}}